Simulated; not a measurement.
{"what": "the Ta 4f and N 1s XPS lines at a defect", "defect": "a vacancy of N", "place": "4.4 Å inside the electrode from interface 1", "stack": "amorphous SiO₂ between TaN(001) electrodes with 4.0 more O per nm²", "model": "The clean cell has 281 atoms and an area of 126 Å², with sides of 11.2 and 11.2 Å. It repeats the electrode and the oxide with no vacuum, so it's a shorted capacitor with two interfaces, whose outer planes of metal are 19.9 Å apart. The electrode is 5 atomic planes of stoichiometric rock-salt TaN(001). It has r²SCAN's lattice. The oxide has 5 O atoms beyond its formula for each interface. The learned potential PET-MAD melted the oxide and cooled it over 19 ps to its bulk's density, with springs that kept the electrode whole, the silica fully bonded and the layers from mixing. r²SCAN took the lowest of 3 such stacks, tried 28 local disturbances on it (none of the last round lowered it by over 0.06 eV), and relaxed its atoms and period. It is one model, and a real interface has many structures. A barrier comes from a straight line through the oxide's inner potentials, extended towards the metal, though in a glass they can bend. ", "method": "XPS binding energies by ΔSCF in VASP 6.6.1, with plane waves to 420 eV and PAW potentials, in the meta-GGA r²SCAN, the meta-GGA LAK and the GGA PBEsol, each self-consistent. A binding energy is the total energy with one core electron taken from one atom, less the ground state's, with the atoms held. The valence electrons relax about the hole. The hole is spherical and has no spin, and the other core electrons are frozen, so there are no multiplets, spin–orbit splittings, satellites or widths. The structures were relaxed beforehand in our DFT code's r²SCAN. The runs have the one k-point (¼, ¼, 0), 0.2 eV of Gaussian smearing and no spin. The electron goes to the Fermi level, so the cell stays neutral. The hole's periodic images are removed by this study's own model of a Gaussian charge between grounded plates, with the oxide's calculated optical permittivity. The metal's electrons screen the hole, partly on its own atom, whose gain is counted in the bands within about 1 eV of the Fermi level. Holes are made only in the metal and within about 5.5 Å of it, since in so small a cell a further one and its images can pull the oxide's conduction band down to the Fermi level. The defect has the lowest form that a search found near its site, from starts that were built by rule or proposed by learned potentials. It's named as it was built, and its bonds show what it became. Only a few of the added and near atoms have a hole. Most near ones were picked for a bond to an added atom or for the largest change of their potential in our DFT code, so they aren't typical. The Fermi level sets its charge. Its own images are removed by that model too, with the static permittivity and a charge that is fitted to the far atoms' levels. The PAW files are N, O, Si_GW and Ta_sv_GW. Where mixing didn't settle, a run went on by direct minimisation, and any error from FEXCP is that first try's.", "known_errors": "Against measurements, this study's HSE06 values (r²SCAN's at metals) were off on average by 0.32 eV (28.4%) in 55 shifts of atoms at interfaces or defects (with the right sign in 50 of the 51 of 0.3 eV or more), 0.33 eV (12.1%) in 16 shifts between layers (with the right sign in 16 of the 16 of 0.3 eV or more) and 0.42 eV (42% of a typical shift of 1 eV) in 38 lines counted from another element's or from a metal's Fermi level. Our marks are 25% with nine right signs in ten for each of the first two groups, and 0.5 eV for the third. By those, the first misses. Without GeO₂'s values, whose miss led us to change Ge's PAW file, the first group was 0.29 eV (26.6%) off, and the first misses. 49 more measured values have no calculated one. A measured peak's assignment to a bonding is itself often inferred, and some were measured on another shell, as Ga's and Ge's 3d. As a test of the frozen core, HSE06's shifts between gas molecules were set against all-electron ΔSCF in PySCF: Ta 4f was, in one shift, 0.02 eV (1%) too small; N 1s was, on average over 5 shifts, 0.07 eV (2%) off. The oxide's binding energies include this model's interface dipole, and are probably too high: against 18 measurements, such stacks' barriers for electrons in our DFT code's HSE06 were 0.8 eV off on average (25%) with oxidised interfaces and 1.3 eV (42%) with stoichiometric ones, mostly too low. In r²SCAN, in two stacks on Ru, a 4 × 4 mesh of k-points lowered the metal's line by 0.12 to 0.13 eV, which can be most of a metal atom's shift, and six of the oxide's by up to 0.06 eV (6% of a shift of 1 eV). In four stacks, twice the area moved eight of the oxide's lines by −0.07 to +0.12 eV. It raised most those whose hole draws part of an electron into the oxide, as happens where the barrier is low. ", "conventions": "A shift is positive where the binding energy is higher, and counts from a layer's mean line in the clean stack: Ta 4f and N 1s from that of the electrode. A mean line is that of the layer's regular inner atoms, with their mean initial state and the mean screening of up to three of them. In the oxide they are those 3 to 5.5 Å from the metal, which screens them more than it would a thick film, and so unevenly that this zero is uncertain by a few tenths of an eV. A shift's initial-state part is that of the core's Kohn–Sham level in the ground state, and its final-state part is the rest, which comes from how the hole is screened. Each binding energy is calculated as a difference from the same line in a gas, and put on an absolute scale by the measured N 1s at 405.56 eV in NH₃ (as given in Huang, J. Chem. Theory Comput., 20, 7990, 2024). A shift uses no measured value. Bader charges are our DFT code's, in r²SCAN, without the hole. Atoms keep their numbers in the clean stack. A depth counts from the plane that divides two layers, which an interface's own atoms can lie on either side of. Added atoms follow the last. A change is an atom's binding energy with the defect, less its own in the clean stack. Places in Å count from the defect's centre, with z across the layers.", "mean_lines_of_the_clean_stack": [{"line": "Ta 4f", "layer": "electrode", "inner_atoms": 13, "of_which_a_hole_counts_in_the_mean": 1, "shift_eV": "the zero", "Ta 4f binding energy from the Fermi level, less that of gaseous TaF₅ from the vacuum, eV": {"r²SCAN": -11.82, "LAK": -11.73, "PBEsol": -11.35}, "standard_deviation_of_their_initial_state_shifts_in_PBEsol_eV": 0.19}, {"line": "N 1s", "layer": "electrode", "inner_atoms": 13, "of_which_a_hole_counts_in_the_mean": 1, "shift_eV": "the zero", "N 1s binding energy from the Fermi level, eV": {"r²SCAN": 398.04, "LAK": 397.99, "PBEsol": 398.32}, "standard_deviation_of_their_initial_state_shifts_in_PBEsol_eV": 0.08}], "the_same_atoms_in_the_clean_stack": [{"atom": "Ta73", "place": "4.3 Å into the electrode from the electrode's outer plane at interface 2", "bonds_angstrom": {"N61": 2.115, "N69": 2.125, "N39": 2.171, "N62": 2.175, "N70": 2.23, "N91": 2.402}, "bader_charge": 2.06, "Ta 4f shift, eV": {"r²SCAN": 0.31, "LAK": 0.33, "PBEsol": 0.26}, "parts_of_PBEsol's_shift_eV": {"initial_state": 0.28, "final_state": -0.02}, "Ta 4f binding energy from the Fermi level, less that of gaseous TaF₅ from the vacuum, eV": {"r²SCAN": -11.5, "LAK": -11.41, "PBEsol": -11.09}}, {"atom": "N92", "place": "2.2 Å into the electrode from the electrode's outer plane at interface 1", "bonds_angstrom": {"Ta97": 2.138, "Ta126": 2.144, "Ta102": 2.15, "Ta74": 2.166, "Ta96": 2.192, "Ta86": 2.244}, "bader_charge": -1.88, "N 1s shift, eV": {"r²SCAN": 0.47, "LAK": 0.5, "PBEsol": 0.42}, "parts_of_PBEsol's_shift_eV": {"initial_state": 0.32, "final_state": 0.1}, "N 1s binding energy from the Fermi level, eV": {"r²SCAN": 398.51, "LAK": 398.5, "PBEsol": 398.74}}], "with_the_defect": [{"place": "4.4 Å into the electrode from the electrode's outer plane at interface 1", "atoms_with_a_hole": [{"atom": "Ta73", "which": "1.9 Å from the defect's centre", "place": "4.4 Å into the electrode from the electrode's outer plane at interface 2", "bonds_angstrom": {"N69": 2.178, "N39": 2.237, "N62": 2.273, "N61": 2.326, "N91": 2.34}, "bader_charge": 1.39, "Ta 4f shift, eV": {"r²SCAN": -0.39, "LAK": -0.38, "PBEsol": -0.4}, "parts_of_PBEsol's_shift_eV": {"initial_state": -0.47, "final_state": 0.07}, "Ta 4f binding energy from the Fermi level, less that of gaseous TaF₅ from the vacuum, eV": {"r²SCAN": -12.21, "LAK": -12.12, "PBEsol": -11.76}, "change_eV": {"r²SCAN": -0.7, "LAK": -0.71, "PBEsol": -0.66}, "parts_of_PBEsol's_change_eV": {"initial_state": -0.75, "final_state": 0.09}}, {"atom": "N92", "which": "3.2 Å from the defect's centre", "place": "2.2 Å into the electrode from the electrode's outer plane at interface 1", "bonds_angstrom": {"Ta74": 2.195, "Ta126": 2.206, "Ta102": 2.237, "Ta86": 2.272, "Ta97": 2.305, "Ta96": 2.32}, "bader_charge": -1.82, "N 1s shift, eV": {"r²SCAN": -0.11, "LAK": -0.12, "PBEsol": -0.09}, "parts_of_PBEsol's_shift_eV": {"initial_state": -0.14, "final_state": 0.05}, "N 1s binding energy from the Fermi level, eV": {"r²SCAN": 397.93, "LAK": 397.87, "PBEsol": 398.23}, "change_eV": {"r²SCAN": -0.58, "LAK": -0.62, "PBEsol": -0.52}, "parts_of_PBEsol's_change_eV": {"initial_state": -0.45, "final_state": -0.07}}], "near_atoms_angstrom": {"Ta73": [1.84, 0.46, -0.04], "Ta77": [0.27, -1.9, -0.01], "Ta102": [-0.15, 0.08, 2.02], "Ta50": [-0.15, 0.07, -2.04], "Ta74": [-0.53, 2.04, 0.0], "Ta64": [-2.12, -0.33, 0.02], "N69": [2.46, -1.62, 0.12], "N91": [1.99, 0.45, 2.3], "N39": [2.03, 0.53, -2.27], "N99": [0.36, -2.15, 2.2], "N47": [0.43, -2.12, -2.23], "N62": [1.55, 2.71, -0.15], "N59": [-1.91, -2.54, 0.0], "N92": [-0.54, 2.28, 2.18], "N40": [-0.57, 2.24, -2.29], "N30": [-2.41, -0.39, -2.19], "N82": [-2.3, -0.39, 2.32]}, "PBEsol's initial-state changes of the near atoms' lines, with no hole, eV": {"Ta73 4f": -0.75, "Ta77 4f": -0.29, "Ta102 4f": -0.64, "Ta50 4f": -0.43, "Ta74 4f": -0.35, "Ta64 4f": -0.36, "N69 1s": -0.18, "N91 1s": 0.23, "N39 1s": 0.02, "N99 1s": 0.16, "N47 1s": -0.19, "N62 1s": -0.21, "N59 1s": -0.19, "N92 1s": -0.45, "N40 1s": -0.05, "N30 1s": 0.08, "N82 1s": 0.08}}], "agreement_of_the_functionals_on_the_changes": {"margin": 0.1, "all methods": {"on_each_atom's_sign": {"agree": 2, "disagree": 0}, "on_each_pair's_order": {"agree": 0, "disagree": 0, "too_close_to_tell": 1}}, "LAK against r²SCAN": {"on_each_atom's_sign": {"agree": 2, "disagree": 0}, "on_each_pair's_order": {"agree": 0, "disagree": 0, "too_close_to_tell": 1}, "mean_difference": -0.025, "mean_absolute_difference_as_percent_of_the_mean_size": 3.9, "mean_absolute_difference_in_changes_between_atoms_as_percent_of_their_mean_size": 25.0}, "PBEsol against r²SCAN": {"on_each_atom's_sign": {"agree": 2, "disagree": 0}, "on_each_pair's_order": {"agree": 1, "disagree": 0}, "mean_difference": 0.05, "mean_absolute_difference_as_percent_of_the_mean_size": 7.8, "mean_absolute_difference_in_changes_between_atoms_as_percent_of_their_mean_size": 16.7}}, "median minutes for one hole on 32 CPUs, with each functional starting from the last one's orbitals": {"PBEsol": 11.0, "r²SCAN": 12.9, "LAK": 13.1}, "run_times": ["single points of the ground state in VASP, in PBEsol, then r²SCAN, then LAK, 2 runs (280 to 281 atoms): 1,951 to 2,411 s each on 32 vCPUs (AMD EPYC).", "single points with a core hole in VASP, in PBEsol, then r²SCAN, then LAK, 6 runs (280 to 281 atoms): 1,305 to 3,687 s each on 32 vCPUs (AMD EPYC, Intel Xeon)."]}